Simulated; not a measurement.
{"formula": "YAlTeO6", "space_group": "P-31c", "property": "infrared spectrum", "method": {"name": "r²SCAN, from the harmonic vibrations at Γ and the Born charges", "program": "dft", "known_error": "In our tests of r²SCAN on 200 measured infrared and Raman lines of 41 crystals, half of the frequencies were within 1.6% and nine in ten within 7%, soft ones worst, but no intensity was compared with a measurement."}, "notes": ["By symmetry, the optical modes are 3A1g + 8Eg, seen in Raman spectra alone; 5A2u + 9Eu, seen in infrared spectra alone; and 4A1u + 5A2g, seen in neither.", "Only a few kinds of bond are examined in naming a mode's motion, so it may also stretch others.", "The lines are at their harmonic, transverse frequencies. Stability away from Γ wasn't calculated. Intensities are areas, averaged over directions and for a mole of the formula as it's written. A relative one has the largest as 100, and is null where symmetry forbids the line. Brackets give the direction of the field that is absorbed. Only the main shares of the kinetic energy are given.", "The values leave out spin–orbit coupling.", "The remaining notes are on the crystal's structure and ground state.", "The gap in r²SCAN is typically 20 to 30% too narrow, by our tests."], "values": {"infrared_active_lines": 14, "strongest_line_cm-1": 535, "its_intensity_km_per_mol": 2326, "total_intensity_km_per_mol": 6887, "highest_polar_longitudinal_frequency_cm-1": 792, "lines": [{"frequency_cm-1": 109, "symmetry": "Eg", "relative_intensity": null, "raman_active": true, "kinetic_energy": "Te 53%, O 36%"}, {"frequency_cm-1": 142, "symmetry": "Eu (⊥ c)", "relative_intensity": 0, "raman_active": false, "kinetic_energy": "Y 98%"}, {"frequency_cm-1": 152, "symmetry": "A2g", "relative_intensity": null, "raman_active": false, "kinetic_energy": "Te 67%, O 30%"}, {"frequency_cm-1": 172, "symmetry": "Eu (⊥ c)", "relative_intensity": 20, "raman_active": false, "kinetic_energy": "Y 72%"}, {"frequency_cm-1": 185, "symmetry": "A2u (∥ c)", "relative_intensity": 15, "raman_active": false, "kinetic_energy": "Y 59%, O 35%"}, {"frequency_cm-1": 240, "symmetry": "Eu (⊥ c)", "relative_intensity": 1, "raman_active": false, "kinetic_energy": "O 99%"}, {"frequency_cm-1": 240, "symmetry": "A2u (∥ c)", "relative_intensity": 0, "raman_active": false, "kinetic_energy": "Al 46%, Te 38%, O 15%"}, {"frequency_cm-1": 243, "symmetry": "A2g", "relative_intensity": null, "raman_active": false, "kinetic_energy": "Al 60%, O 24%, Te 16%"}, {"frequency_cm-1": 244, "symmetry": "A1u", "relative_intensity": null, "raman_active": false, "kinetic_energy": "Y 96%"}, {"frequency_cm-1": 277, "symmetry": "Eg", "relative_intensity": null, "raman_active": true, "kinetic_energy": "O 98%"}, {"frequency_cm-1": 341, "symmetry": "Eu (⊥ c)", "relative_intensity": 22, "raman_active": false, "kinetic_energy": "O 82%, Te 15%"}, {"frequency_cm-1": 347, "symmetry": "A2u (∥ c)", "relative_intensity": 7, "raman_active": false, "kinetic_energy": "O 78%"}, {"frequency_cm-1": 358, "symmetry": "Eg", "relative_intensity": null, "raman_active": true, "kinetic_energy": "O 83%, Te 17%"}, {"frequency_cm-1": 363, "symmetry": "A1u", "relative_intensity": null, "raman_active": false, "kinetic_energy": "O 100%"}, {"frequency_cm-1": 370, "symmetry": "A2g", "relative_intensity": null, "raman_active": false, "kinetic_energy": "O 87%"}, {"frequency_cm-1": 395, "symmetry": "A1g", "relative_intensity": null, "raman_active": true, "kinetic_energy": "O 100%"}, {"frequency_cm-1": 427, "symmetry": "Eu (⊥ c)", "relative_intensity": 24, "raman_active": false, "kinetic_energy": "O 74%, Te 17%"}, {"frequency_cm-1": 447, "symmetry": "Eg", "relative_intensity": null, "raman_active": true, "kinetic_energy": "O 72%"}, {"frequency_cm-1": 468, "symmetry": "Eg", "relative_intensity": null, "raman_active": true, "kinetic_energy": "Al 59%, O 35%", "motion": "stretches Al–O"}, {"frequency_cm-1": 468, "symmetry": "Eu (⊥ c)", "relative_intensity": 19, "raman_active": false, "kinetic_energy": "Al 62%, O 30%"}, {"frequency_cm-1": 535, "symmetry": "Eu (⊥ c)", "relative_intensity": 100, "raman_active": false, "kinetic_energy": "O 78%, Al 16%", "motion": "stretches Al–O"}, {"frequency_cm-1": 544, "symmetry": "A2u (∥ c)", "relative_intensity": 31, "raman_active": false, "kinetic_energy": "O 59%, Al 36%", "motion": "stretches Al–O"}, {"frequency_cm-1": 548, "symmetry": "Eg", "relative_intensity": null, "raman_active": true, "kinetic_energy": "O 83%", "motion": "stretches Al–O"}, {"frequency_cm-1": 579, "symmetry": "A2g", "relative_intensity": null, "raman_active": false, "kinetic_energy": "O 84%, Al 15%", "motion": "stretches Al–O"}, {"frequency_cm-1": 602, "symmetry": "Eu (⊥ c)", "relative_intensity": 6, "raman_active": false, "kinetic_energy": "O 99%", "motion": "stretches Te–O"}, {"frequency_cm-1": 619, "symmetry": "A1g", "relative_intensity": null, "raman_active": true, "kinetic_energy": "O 100%", "motion": "stretches Al–O"}, {"frequency_cm-1": 620, "symmetry": "Eg", "relative_intensity": null, "raman_active": true, "kinetic_energy": "O 97%", "motion": "stretches Te–O"}, {"frequency_cm-1": 625, "symmetry": "A1u", "relative_intensity": null, "raman_active": false, "kinetic_energy": "O 99%", "motion": "stretches Al–O"}, {"frequency_cm-1": 650, "symmetry": "A2u (∥ c)", "relative_intensity": 35, "raman_active": false, "kinetic_energy": "O 85%", "motion": "stretches Te–O"}, {"frequency_cm-1": 698, "symmetry": "Eu (⊥ c)", "relative_intensity": 15, "raman_active": false, "kinetic_energy": "O 96%", "motion": "stretches Te–O"}, {"frequency_cm-1": 709, "symmetry": "Eg", "relative_intensity": null, "raman_active": true, "kinetic_energy": "O 96%", "motion": "stretches Te–O"}, {"frequency_cm-1": 739, "symmetry": "A1g", "relative_intensity": null, "raman_active": true, "kinetic_energy": "O 100%", "motion": "stretches Te–O"}, {"frequency_cm-1": 739, "symmetry": "A1u", "relative_intensity": null, "raman_active": false, "kinetic_energy": "O 98%", "motion": "stretches Te–O"}, {"frequency_cm-1": 790, "symmetry": "A2g", "relative_intensity": null, "raman_active": false, "kinetic_energy": "O 75%", "motion": "stretches Te–O"}]}, "structure": {"cell": {"a": 5.017, "c": 9.79}, "sites": [["Y", "2b", 0, 0, 0], ["Al", "2c", "1/3", "2/3", 0.25], ["Te", "2d", "2/3", "1/3", 0.25], ["O", "12i", 0.002, 0.3666, 0.1421]], "relaxed_in": "r²SCAN", "starting_structure": "a calculated one from the Alexandria database"}, "ground_state": {"method": "r²SCAN", "program": "dft", "energy_above_hull_meV_per_atom": 0, "magnetic_order": "none"}, "notes_on_the_results": {"notes": ["The Born charges, as means over directions and each element's atoms, are 4.16 for Y, 2.93 for Al, 4.96 for Te and −2.01 for O. A line's dipole needn't follow from the mean Born charges, since their principal values run from 2.16 to 3.31 for Al and from −2.71 to −1.29 for O."]}, "run_times": {"this_property": ["r²SCAN DFPT Γ-point phonons, permittivity and Born charges with their ground state (18 atoms, 48 k-points, further k-points of its own for the field's response): 51 s on 4 vCPUs (AMD EPYC 9R45)."]}}